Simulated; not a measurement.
{"formula": "HfS2", "space_group": "P-3m1", "property": "a dopant's or impurity's charge states, levels and formation energy", "of": {"defect": "Au on Hf's site"}, "series": ["Guests on Hf's site in HfS2 (P-3m1)", "Au on Hf's site in different crystals"], "results": {"r²SCAN+rVV10": {"method": {"name": "r²SCAN+rVV10 supercell at one k-point, searched from several starting structures in PBEsol, corrected for its size, and set against HSE06's band edges, with the energies of the states that are stable or nearly so from a larger supercell of 108 atoms at four k-points", "program": "VASP 6.6.1 for the supercells and the alignment of the band edges, and our DFT code for the host's permittivities, gap in HSE06 and competing phases, with our own scripts for the search, the relaxations and the size correction", "known_error": "As it's run here, against 33 measured levels of 4d and 5d metals on a site (21 in Si or Ge), this method was 0.18 eV off on average, or 14% of the gap (35% at worst), and mostly too high, where guessing mid-gap is 26% off. Any that it didn't find in the gap (5) count as at its edge. That passed our mark. The tests of the method as it's run here weren't blind: the calculation, and our rules for which values count, were refined after results on those cases had been seen, though nothing was fitted to them. Formation energies were checked only for 8 interstitial 3d metals in Si, and were 0.43 eV (16%) from measured ones on average, and mostly too low.", "formation_energies": "They are VASP's, all lowered by 0.07 eV, which is our DFT code's difference from it on single points at a charge of −1, each with its own elements. That is because VASP's PAW files here are lighter."}, "values": {"host_band_gap_in_HSE06_eV": 1.85, "stable_charges": [1, 0, -1, -3], "further_charges_may_be_stable": true, "transition_levels": [{"charges": "+1/0", "above_valence_band_eV": 0.6, "below_conduction_band_eV": 1.26}, {"charges": "0/-1", "above_valence_band_eV": 0.71, "below_conduction_band_eV": 1.15}, {"charges": "-1/-3", "above_valence_band_eV": 1.49, "below_conduction_band_eV": 0.36}], "formation_energy_with_fermi_level_at_valence_band_top_eV": {"+1": 1.28, "0": 1.88, "-1": 2.59, "-3": 5.57}, "formation_energy_with_fermi_level_in_mid_gap_eV": 1.66, "growth_for_these_energies": {"favours_the_defect": "most", "chemical_potentials_from_elements_at_0_K_eV": {"Au": -0.03, "Hf": -5.1}, "in_equilibrium_with": ["solid AuS from our own calculations", "solid HfS₃ from the Materials Project"]}, "unpaired_electrons": {"+1": 0, "0": 1, "-1": 0, "-3": 0}, "capture_of_a_carrier": {"check_of_the_relaxation_energy": {"method": "r²SCAN+rVV10 in VASP, on its own structures, corrected for each cell's size", "in_the_first_supercell_at_one_k_point_eV": 0.55, "in_108_atoms_with_four_k_points_eV": 0.53}, "charge_before": 0, "captures": "electron", "zero_phonon_line_eV": 1.15, "relaxation_energy_eV": 0.55, "mean_phonon_energy_meV": 24, "huang_rhys_factor": 23.1, "classical_barrier_to_nonradiative_capture_eV": 0.16, "emission_peak_if_radiative_eV": 0.6, "emission_width_at_300_K_eV": 0.41}}, "bader_charges": {"method": "Bader's partition of r²SCAN+rVV10's density in our DFT code, on VASP's structures and spins, in units of e. They are usually much smaller than formal charges.", "by_the_cell's_charge": {"+1": {"guest": 0.54, "atom_that_it_replaces": 2.25, "nearest_neighbours": [{"element": "S", "count": 6, "mean_charge": -0.75, "in_the_perfect_crystal": -1.12}]}, "0": {"guest": 0.5, "atom_that_it_replaces": 2.25, "nearest_neighbours": [{"element": "S", "count": 6, "mean_charge": -0.83, "in_the_perfect_crystal": -1.12}]}, "−1": {"guest": 0.43, "atom_that_it_replaces": 2.25, "nearest_neighbours": [{"element": "S", "count": 4, "mean_charge": -0.84, "in_the_perfect_crystal": -1.12}]}, "−3": {"guest": 0.07, "atom_that_it_replaces": 2.25, "nearest_neighbours": [{"element": "S", "count": 2, "mean_charge": -0.92, "in_the_perfect_crystal": -1.12}]}}}, "second_code": {"method": "Our DFT code repeated the stable states in r²SCAN+rVV10 as single points on VASP's structures and spins, with its own PAW files and its own energies of the elements. It then searched each for a lower electronic state, with the spin free and the atoms held. The structures, the band edges, any change in a larger supercell and any hydrogen-like estimate are taken from the first calculation, so those aren't checked.", "levels_above_valence_band": {"(+1/0)": {"VASP_eV": 0.6, "dft_eV": 0.59, "difference_as_percent_of_the_gap": -0.1}, "(0/−1)": {"VASP_eV": 0.71, "dft_eV": 0.69, "difference_as_percent_of_the_gap": -1.2}}, "formation_energy_from_the_elements_in_mid_gap": {"VASP_eV": 6.81, "dft_eV": 6.74, "difference_as_percent": -1.0}, "search_by_charge": {"+1": "It found no state more than 0.05 eV lower.", "0": "It found no state more than 0.05 eV lower.", "−1": "It found no state more than 0.05 eV lower.", "−3": "It found no state more than 0.05 eV lower."}}, "g0w0": {"method": "Our DFT code ran G₀W₀ from r²SCAN, without spin–orbit coupling, on the host's own cell, with a k-mesh of 5×5×3, and on the defect's closed shells, with the supercell's 54 sites and one k-point. A closed shell's quasiparticle gives the level with the atoms held, and our own code corrects that for the cell's size, taking its charge as a point. VASP's energy of the relaxation that follows is added where an electron leaves, and subtracted where one arrives. A level that takes several electrons at once is the mean of its steps. These levels weren't converged in the cell's size or checked against measurements, and a d or f level can depend strongly on the functional from which G₀W₀ starts.", "host's_gap_eV": 2.15, "levels": {"(+1/0)": {"r²SCAN+rVV10's_level_as_percent_of_HSE06's_gap": 32, "G₀W₀'s_level_above_its_valence_band_eV": 0.63, "as_percent_of_its_gap": 29, "steps": [{"from_charge": 1, "to_charge": 0, "G₀W₀'s_level_with_the_atoms_held_eV": 1.1, "r²SCAN+rVV10's_relaxation_energy_eV": 0.55, "change_in_a_larger_supercell_eV": 0.08}]}, "(0/−1)": {"r²SCAN+rVV10's_level_as_percent_of_HSE06's_gap": 38, "G₀W₀'s_level_above_its_valence_band_eV": 0.75, "as_percent_of_its_gap": 35, "steps": [{"from_charge": -1, "to_charge": 0, "G₀W₀'s_level_with_the_atoms_held_eV": 0.29, "r²SCAN+rVV10's_relaxation_energy_eV": 0.51, "change_in_a_larger_supercell_eV": -0.05}]}}}}, "HSE06": {"method": {"name": "HSE06 supercell at one k-point, with the atoms relaxed from where r²SCAN+rVV10 left them after a search in PBEsol, and corrected for its size, with r²SCAN+rVV10's changes of energy in a larger supercell of 108 atoms at four k-points", "program": "Our DFT code, after the semilocal runs in VASP 6.6.1, with our own scripts for the search, the relaxations and the size correction", "known_error": "As it's run here, against 33 measured levels of 4d and 5d metals on a site (21 in Si or Ge), this method was 0.12 eV off on average, or 10% of the gap (32% at worst), and mostly too high, where guessing mid-gap is 26% off. Any that it didn't find in the gap (6) count as at its edge. That passed our mark. The tests of the method as it's run here weren't blind: the calculation, and our rules for which values count, were refined after results on those cases had been seen, though nothing was fitted to them."}, "values": {"host_band_gap_eV": 1.86, "stable_charges": null, "transition_levels": [{"charges": "+1/0", "above_valence_band_eV": null, "below_conduction_band_eV": null}, {"charges": "0/-1", "above_valence_band_eV": null, "below_conduction_band_eV": null}, {"charges": "-1/-3", "above_valence_band_eV": null, "below_conduction_band_eV": null}]}}, "DD-RSH-CAM": {"method": {"name": "DD-RSH-CAM supercell at one k-point, with the atoms relaxed from where r²SCAN+rVV10 left them after a search in PBEsol, and corrected for its size, with r²SCAN+rVV10's changes of energy in a larger supercell of 108 atoms at four k-points", "program": "Our DFT code, after the semilocal runs in VASP 6.6.1, with our own scripts for the search, the relaxations and the size correction", "known_error": "As it's run here, against 31 measured levels of 4d and 5d metals on a site (21 in Si or Ge), this method was 0.17 eV off on average, or 13% of the gap (32% at worst), and mostly too high, where guessing mid-gap is 25% off. Any that it didn't find in the gap (6) count as at its edge. That passed our mark. It gave no value for 2 more. The tests of the method as it's run here weren't blind: the calculation, and our rules for which values count, were refined after results on those cases had been seen, though nothing was fitted to them."}, "values": {"host_band_gap_eV": 2.07, "stable_charges": null, "transition_levels": [{"charges": "+1/0", "above_valence_band_eV": null, "below_conduction_band_eV": null}, {"charges": "0/-1", "above_valence_band_eV": null, "below_conduction_band_eV": null}, {"charges": "-1/-3", "above_valence_band_eV": null, "below_conduction_band_eV": null}]}}}, "agreement": "This defect has settled charges or levels only in r²SCAN+rVV10, so no other functional confirms them.", "formation_energy_from_the_elements_in_mid_gap": {"about": "The guest comes from its element at 0 K, and any atom that it replaces returns to its own, so no compound limits their chemical potentials. The Fermi level is in the middle of HSE06's gap, and each method has its own lowest charge there. The elements have r²SCAN's structures and magnetic orders in each method, but for weak moments and moves worth under 0.05 eV, and any change that r²SCAN found in a larger supercell is added in each. Unless it's noted otherwise, the r²SCAN and rev-vdW-DF2 values are VASP's, shifted by our DFT code's difference from it on single points in r²SCAN. The HSE06 value comes from the same code and supercells as its levels, with no dispersion forces. The rev-vdW-DF2 value comes from single points in VASP on r²SCAN's structures and spins, at each charge within 0.5 eV of the lowest in r²SCAN. HSE06's and rev-vdW-DF2's formation energies haven't been checked against measurements.", "r²SCAN+rVV10": {"program": "VASP, shifted towards our DFT code", "charge": -1, "energy_eV": 6.74}, "HSE06": {"no_value": "It isn't settled in this method."}, "rev-vdW-DF2": {"program": "VASP, shifted towards our DFT code", "charge": -1, "energy_eV": 6.13}, "agreement": {"on_the_sign": "they agree", "spread_eV": 0.61, "spread_as_percent_of_the_mean_size": 9}}, "explaining_quantities": {"about": "These are for the first supercell, and the charges that came out stable, except those whose energy is only an estimate. Each functional relaxes from the last one's structure, and stops once it's predicted to gain under 8 meV more (16 in r²SCAN, after its first step), so distances may be a few hundredths of an Å off its own minimum, or still the last one's. One k-point can split bonds that should be equal, by as much as 6% for a soft centre in a narrow gap, and so a splitting of that size doesn't show a real distortion. A guest's move off its site may be false too. Orbitals are Kohn–Sham ones at the supercell's one k-point, which misses the band edges, and count from that functional's own valence-band top with no correction for the cell's charge, so they aren't transition levels. The nearest atoms needn't all be bonded.", "host_band_edges_on_r²SCAN+rVV10's_structure_with_the_mean_potentials_aligned": {"r²SCAN+rVV10": {"valence_band_top_eV": 0.0, "conduction_band_bottom_eV": 1.35}, "HSE06": {"valence_band_top_eV": -0.3, "conduction_band_bottom_eV": 1.55}}, "host_static_permittivity_in_r²SCAN_principal_values": [5.4, 35.5, 35.5], "r²SCAN+rVV10": {"moments_and_shares": "within VASP's atomic spheres", "nearest_atoms_of_the_replaced_atom_Å": {"S": [2.54, 2.54, 2.54, 2.54, 2.54, 2.54]}, "by_charge": {"+1": {"nearest_atoms_Å": {"S": [2.46, 2.46, 2.46, 2.46, 2.46, 2.47]}, "guest_off_its_site_Å": 0.02, "largest_move_of_a_host_atom_Å": 0.1, "the_cell's_moment_μB": 0, "highest_filled_orbital": {"eV": -0.26, "percent_on_the_guest": 0}, "lowest_empty_orbital": {"eV": 0.37, "percent_on_the_guest": 30}}, "0": {"nearest_atoms_Å": {"S": [2.44, 2.44, 2.45, 2.45, 2.72, 2.72]}, "guest_off_its_site_Å": 0.0, "largest_move_of_a_host_atom_Å": 0.19, "the_cell's_moment_μB": 1, "moment_on_the_guest_μB": 0.21, "highest_filled_orbital": {"eV": 0.04, "percent_on_the_guest": 28}, "lowest_empty_orbital": {"eV": 0.62, "percent_on_the_guest": 30}}, "-1": {"nearest_atoms_Å": {"S": [2.41, 2.41, 2.42, 2.42, 2.99, 3.0]}, "guest_off_its_site_Å": 0.0, "largest_move_of_a_host_atom_Å": 0.47, "the_cell's_moment_μB": 0, "highest_filled_orbital": {"eV": 0.31, "percent_on_the_guest": 25}, "lowest_empty_orbital": {"eV": 1.48, "percent_on_the_guest": 1}}, "-3": {"nearest_atoms_Å": {"S": [2.31, 2.31, 2.83, 3.13], "Hf": [3.13, 3.13]}, "guest_off_its_site_Å": 1.45, "largest_move_of_a_host_atom_Å": 0.47, "the_cell's_moment_μB": 0, "highest_filled_orbital": {"eV": 0.97, "percent_on_the_guest": 25}, "lowest_empty_orbital": {"eV": 1.29, "percent_on_the_guest": 1}}}}, "HSE06": {"moments_and_shares": "Hirshfeld's and Voronoi's, in our DFT code", "nearest_atoms_of_the_replaced_atom_Å": {"S": [2.54, 2.54, 2.54, 2.54, 2.54, 2.54]}, "by_charge": {"+1": {"is_settled": false, "nearest_atoms_Å": {"S": [2.44, 2.44, 2.44, 2.44, 2.44, 2.44]}, "guest_off_its_site_Å": 0.01, "largest_move_of_a_host_atom_Å": 0.12, "the_cell's_moment_μB": 0, "highest_filled_orbital": {"eV": -0.27, "percent_on_the_guest": 0}, "lowest_empty_orbital": {"eV": 0.97, "percent_on_the_guest": 20}}, "0": {"is_settled": false, "nearest_atoms_Å": {"S": [2.42, 2.42, 2.43, 2.43, 2.71, 2.71]}, "guest_off_its_site_Å": 0.0, "largest_move_of_a_host_atom_Å": 0.17, "the_cell's_moment_μB": 1, "moment_on_the_guest_μB": 0.21, "highest_filled_orbital": {"eV": -0.01, "percent_on_the_guest": 17}, "lowest_empty_orbital": {"eV": 1.13, "percent_on_the_guest": 20}}, "-1": {"is_settled": false, "nearest_atoms_Å": {"S": [2.4, 2.4, 2.41, 2.41, 2.99, 3.0]}, "guest_off_its_site_Å": 0.0, "largest_move_of_a_host_atom_Å": 0.46, "the_cell's_moment_μB": 0, "highest_filled_orbital": {"eV": 0.26, "percent_on_the_guest": 14}, "lowest_empty_orbital": {"eV": 2.01, "percent_on_the_guest": 0}}, "-3": {"is_settled": false, "nearest_atoms_Å": {"S": [2.31, 2.32, 2.83, 3.15], "Hf": [3.14, 3.14]}, "guest_off_its_site_Å": 1.44, "largest_move_of_a_host_atom_Å": 0.47, "the_cell's_moment_μB": 0, "highest_filled_orbital": {"eV": 1.05, "percent_on_the_guest": 18}, "lowest_empty_orbital": {"eV": 1.79, "percent_on_the_guest": 0}}}}, "DD-RSH-CAM": {"moments_and_shares": "Hirshfeld's and Voronoi's, in our DFT code", "nearest_atoms_of_the_replaced_atom_Å": {"S": [2.54, 2.54, 2.54, 2.54, 2.54, 2.54]}, "by_charge": {"+1": {"is_settled": false, "nearest_atoms_Å": {"S": [2.44, 2.44, 2.44, 2.44, 2.44, 2.44]}, "guest_off_its_site_Å": 0.02, "largest_move_of_a_host_atom_Å": 0.12, "the_cell's_moment_μB": 0, "highest_filled_orbital": {"eV": -0.28, "percent_on_the_guest": 0}, "lowest_empty_orbital": {"eV": 1.16, "percent_on_the_guest": 19}}, "0": {"is_settled": false, "nearest_atoms_Å": {"S": [2.42, 2.42, 2.43, 2.43, 2.72, 2.72]}, "guest_off_its_site_Å": 0.0, "largest_move_of_a_host_atom_Å": 0.18, "the_cell's_moment_μB": 1, "moment_on_the_guest_μB": 0.2, "highest_filled_orbital": {"eV": -0.11, "percent_on_the_guest": 14}, "lowest_empty_orbital": {"eV": 1.33, "percent_on_the_guest": 18}}, "-1": {"is_settled": false, "nearest_atoms_Å": {"S": [2.4, 2.4, 2.41, 2.41, 2.99, 3.0]}, "guest_off_its_site_Å": 0.0, "largest_move_of_a_host_atom_Å": 0.46, "the_cell's_moment_μB": 0, "highest_filled_orbital": {"eV": 0.23, "percent_on_the_guest": 12}, "lowest_empty_orbital": {"eV": 2.22, "percent_on_the_guest": 0}}, "-3": {"is_settled": false, "nearest_atoms_Å": {"S": [2.32, 2.33, 2.84, 3.15], "Hf": [3.16, 3.17]}, "guest_off_its_site_Å": 1.44, "largest_move_of_a_host_atom_Å": 0.48, "the_cell's_moment_μB": 0, "highest_filled_orbital": {"eV": 1.03, "percent_on_the_guest": 17}, "lowest_empty_orbital": {"eV": 2.0, "percent_on_the_guest": 0}}}}}, "structure": {"host": {"relaxed_in": "r²SCAN+rVV10", "relaxed_by": "our DFT code", "cell": {"a": 3.63, "c": 5.88}, "sites": [["Hf", "1a", 0, 0, 0], ["S", "2d", "1/3", "2/3", 0.2446]], "starting_structure": "a calculated one from the Materials Project"}, "defect_in_r²SCAN+rVV10": {"supercell_vectors_Å": [[10.891, 0.0, 0.0], [5.446, 9.432, 0.0], [0.0, 0.0, 11.76]], "the_16_nearest_atoms_from_the_guest_by_charge_Å": {"+1": [["S", 1.74, 1.01, -1.42], ["S", -0.01, 2.02, 1.41], ["S", -1.74, -1.01, 1.42], ["S", 1.74, -1.02, 1.42], ["S", -1.74, 1.02, -1.41], ["S", 0.01, -2.02, -1.41], ["Hf", 3.64, -0.01, 0.0], ["Hf", -3.64, 0.01, 0.0], ["Hf", -1.82, -3.15, 0.0], ["Hf", 1.81, 3.16, 0.0], ["Hf", 1.83, -3.17, 0.0], ["Hf", -1.83, 3.17, 0.0], ["S", 3.61, 2.08, 1.43], ["S", -3.62, -2.08, -1.44], ["S", -3.62, 2.09, 1.44], ["S", 0.0, -4.19, 1.43]], "0": [["S", -1.73, -1.02, 1.38], ["S", 1.73, 1.02, -1.38], ["S", 1.74, -1.05, 1.38], ["S", -1.73, 1.05, -1.38], ["S", -0.01, 2.21, 1.57], ["S", 0.01, -2.21, -1.57], ["Hf", -3.6, 0.01, 0.0], ["Hf", 3.6, -0.01, 0.01], ["Hf", 1.77, 3.15, 0.1], ["Hf", -1.77, -3.15, -0.1], ["Hf", -1.8, 3.17, 0.1], ["Hf", 1.8, -3.17, -0.1], ["S", 0.0, -4.18, 1.39], ["S", 0.0, 4.18, -1.39], ["S", -3.63, -2.07, -1.46], ["S", 3.63, 2.07, 1.46]], "-1": [["S", -1.71, -1.06, 1.33], ["S", 1.71, 1.06, -1.33], ["S", 1.71, -1.08, 1.33], ["S", -1.71, 1.08, -1.33], ["S", -0.01, 2.44, 1.74], ["S", 0.01, -2.44, -1.75], ["Hf", 3.57, -0.02, 0.0], ["Hf", -3.57, 0.01, -0.01], ["Hf", 1.73, 3.15, 0.22], ["Hf", -1.74, -3.15, -0.23], ["Hf", -1.76, 3.18, 0.23], ["Hf", 1.76, -3.18, -0.23], ["S", 0.0, -4.17, 1.33], ["S", 0.0, 4.17, -1.34], ["S", 3.66, 2.06, 1.48], ["S", -3.66, -2.06, -1.49]], "-3": [["S", -0.76, 2.16, 0.33], ["S", 1.48, -1.74, 0.34], ["S", -2.44, -1.41, 0.18], ["S", 1.28, 0.73, -2.76], ["Hf", 2.86, -0.36, -1.24], ["Hf", 1.12, 2.65, -1.25], ["S", 1.18, 0.68, 3.21], ["S", 3.04, 1.75, 0.2], ["S", -2.5, 0.74, -2.78], ["S", -0.61, -2.54, -2.79], ["Hf", -2.46, 2.73, -1.44], ["Hf", 1.14, -3.5, -1.44], ["S", -2.44, 0.69, 3.2], ["S", -0.63, -2.46, 3.2], ["Hf", -4.11, -0.34, -1.29], ["Hf", -2.35, -3.4, -1.3]]}}}, "notes": {"on all the methods": ["Charges from +1 to −3 were calculated, in a supercell of 54 atoms whose images lie 10.9 Å apart. There, at one mean-value k-point, away from Γ, VASP relaxed 65 defect structures with PBEsol, and then, with r²SCAN+rVV10, the best at each charge that the defect held. A relaxation stops, often at its first step in the second functional, once it is predicted to gain under 4 meV more in the first or 8 meV in the second (16 after its first step), and that gain is counted. One that runs out of steps may have up to 50 meV left. The size correction (after Kumagai and Oba) uses a static permittivity of 5 to 36 by axis. Of the structures in PBEsol, 40 began from random distortions, at charges of +1, 0, −1 and −3, and two of these came to no usable end. Where PBEsol left other forms near the best there, the lowest few were relaxed in r²SCAN+rVV10 too. Last, five in PBEsol began from the best structure of a nearby charge. That stage found no clearly lower state that is counted.", "Only the nearest neighbours are listed, so longer bonds may be left out.", "Every value leaves out spin–orbit coupling, which in r²SCAN+rVV10 hardly changes the host's gap. It is strong in the 5d shell of Au, so any level or spin that involves that shell is less sure.", "The host was relaxed with its symmetry kept. On a coarser k-mesh that both codes took, VASP's gap with the supercell's PAW files differs from our DFT code's in HSE06 by −0.019 eV (−1.0%), and in DD-RSH-CAM by −0.070 eV (−3.4%). The conduction-band bottom is set by our DFT code's gap, so depths below it from VASP's cells would change by as much against VASP's own.", "DD-RSH-CAM's share of exact exchange comes from the electronic permittivity in r²SCAN, and wasn't made self-consistent. Fitted to the screening in the random-phase approximation on r²SCAN's bands, its inverse range is 1.31 Å⁻¹.", "The search can still miss a lower structure. In 91 settled defects of a random sample, twelve further random starting structures at each charge that they held lowered the least energy at some Fermi level by over 0.1 eV in 11, in r²SCAN's first supercell. The median of those falls was 0.4 eV (17% of the gap), and the largest 1.9 eV. Counting unstable charges too, 27 of 424 states fell by over 0.1 eV. This record's values include no such further random structures.", "To scale any error here, 0.1 eV is 5.4% of this crystal's gap in HSE06. The tests and other runs of ours that the methods' notes cite mostly used earlier builds of the programs."], "on r²SCAN+rVV10": ["Aligned by the mean electrostatic potential, HSE06's valence-band top lies 0.30 eV below r²SCAN+rVV10's, and its conduction-band bottom 0.20 eV above r²SCAN+rVV10's, whose gap is 1.35 eV with the supercell's settings. Unless it is said below, a deep level stays put while those edges move, so its depth changes by that edge's shift.", "With r²SCAN+rVV10, VASP also relaxed the states that are stable or nearly so in a larger supercell, of 108 atoms whose images lie 13.9 Å apart, and corrected them likewise. That changed their energies by −0.01 eV at +1, +0.07 eV at 0, +0.02 eV at −1 and −0.51 eV at −3. In that cell they and the perfect crystal were last relaxed with four k-points in place of one, which by itself changed their energies by up to 0.02 eV. The results include those changes, while the structures and the relaxation that follows a capture are the first cell's. Any other charge takes the change of the nearest one that was repeated. Counting from the valence-band top, the first cell alone gave (+1/0) at 0.52 eV; (0/−1) at 0.76 eV; (−1/−3) unsettled at 1.75 eV.", "The level (−1/−3) is where those two charges cross, but the charge −2 may be stable between them, since no sure result came of the search for a distortion that traps its hole. The charge of −1 may not be stable at all, since the state at a charge of −2 may lie lower.", "At a charge of −1, it has 4 S at 2.42 Å, where Hf had 6 S at 2.54 Å (of which 2 S are now 3.00 Å away). At a charge of 0, with one unpaired electron and 77% of the atoms' spin on one Au and two S, it has 6 S at 2.44 to 2.72 Å, where Hf had 6 S at 2.54 Å. At a charge of +1, it has 6 S at 2.46 Å, where Hf had 6 S at 2.54 Å. At a charge of −3, it has 2 S at 2.31 Å, where Hf had 6 S at 2.54 Å (of which 4 S are now 2.83 to 3.82 Å away), and lies 1.4 Å off the site.", "At a charge of 0 the defect can capture an electron from the conduction-band bottom, which frees 1.15 eV. The atoms then move, by 4.6 amu^½ Å in mass-weighted distance, and give 0.55 eV to phonons, so the emission peaks at 0.60 eV. Of that relaxation, 0.19 eV is the correction for the cell's size, mostly for the ions' polarisation beyond it. The motion and its forces are only those within the cell. By the forces that set off that motion, the phonons' mean energy is 24 meV, and so the Huang–Rhys factor is 23. That makes the band 0.27 eV wide at half its height in the cold, and 0.41 eV at 300 K. The two states' parabolas cross 0.16 eV up, which is the classical barrier to capture without light. Any error in HSE06's gap passes into these energies. Stiff modes rule the phonons' mean energy, so the Huang–Rhys factor is a lower bound. This isn't the light of a transition within Au's own d or f shells, which wasn't calculated. In our tests of an earlier version of this method in GaN, emission peaks were 0.15 to 0.9 eV too low, or 4 to 26% of its gap.", "Where Au has a partly filled d or f shell, its levels are less sure, since r²SCAN misplaces such a shell. No sure result came of the search for a distortion that traps a hole at a charge of −3, so a lower state at a charge of −2 may have been missed.", "These further numbers aren't settled. With a calculated band mass of 0.8 free-electron masses, a hydrogen-like model would bind the hole at a charge of −2 by roughly 0.27 eV, though it doesn't hold for so tight an orbit.", "The charge 0 is stable by only 0.06 eV, which is within this method's error, so it may not be stable at all.", "The chemical potentials rest on energies at 0 K in r²SCAN+rVV10, by our DFT code, of the elements, the host and any competing phases, each relaxed within its symmetry and searched for lower magnetic states in small cells. Those phases were picked from lists of known and predicted crystals by earlier calculations and learned potentials' estimates, so one may have been missed. Unmeasured cells that seem to be only the host with a little of the guest weren't counted.", "The potentials depend on a compound of which our lists have no measured structure. If it isn't really so stable, the defect would usually cost less."], "on HSE06": ["Our DFT code then relaxed the perfect cell and four of the defect's structures in HSE06, on the same lattice but without dispersion forces. The perfect cell's atoms moved by up to 0.01 Å, which gained 0.01 eV, and the defect's structures were given the same moves beforehand. The valence-band top and the gap of 1.86 eV are HSE06's by our DFT code for the crystal's own cell, whose atoms were relaxed likewise, but on a k-mesh and with its symmetry kept. That widened the gap by 0.01 eV.", "At each structure's end our DFT code searched for a lower electronic state, with the net spin free. The atoms were held in that search, so it can miss a state that is lower only once they have moved. For the states that count it found none more than 0.03 eV lower.", "With r²SCAN+rVV10, VASP also relaxed the states that are stable or nearly so in a larger supercell, of 108 atoms whose images lie 13.9 Å apart, and corrected them likewise. That changed their energies by −0.01 eV at +1, +0.07 eV at 0, +0.02 eV at −1 and −0.51 eV at −3. In that cell they and the perfect crystal were last relaxed with four k-points in place of one, which by itself changed their energies by up to 0.02 eV. HSE06 wasn't run in that cell, and its energies at those charges are given the same changes. Any other charge takes the change of the nearest one that was repeated.", "As the Fermi level rises through the gap, the defect's charge seems to go from +1 to 0, then −1, then −3. (+1/0) isn't settled, and came out 0.57 eV above the valence-band top and 1.29 eV below the conduction-band bottom. (0/−1) isn't settled, and came out 0.61 eV above the valence-band top and 1.25 eV below the conduction-band bottom. (−1/−3) isn't settled: at a charge of −2, no sure result came of the search for a distortion that traps its hole. Whatever that state's energy, the charges −1 and −3 cross 1.61 eV above the valence-band top and 0.26 eV below the conduction-band bottom. The charge of −1 may not be stable at all, since the state at a charge of −2 may lie lower.", "Counting from the valence-band top, the study from r²SCAN+rVV10's energies, in HSE06's gap of 1.85 eV on r²SCAN's structure, has (+1/0) at 0.60 eV; (0/−1) at 0.71 eV; (−1/−3) unsettled at 1.49 eV.", "At a charge of −1, it has 4 S at 2.40 Å, where Hf had 6 S at 2.55 Å (of which 2 S are now 3.00 Å away). At a charge of 0, with one unpaired electron and 74% of the atoms' spin on two S and one Au, it has 6 S at 2.42 to 2.71 Å, where Hf had 6 S at 2.55 Å. At a charge of +1, it has 6 S at 2.44 Å, where Hf had 6 S at 2.55 Å. At a charge of −3, it has 2 S at 2.31 Å, where Hf had 6 S at 2.55 Å (of which 4 S are now 2.83 to 3.81 Å away), and lies 1.4 Å off the site.", "The defect's own relaxation in HSE06 gained 0.04 eV at +1, 0.03 eV at 0, 0.03 eV at −1 and 0.03 eV at −3.", "The following capture's numbers are only for information, and aren't settled, since its level isn't. At a charge of 0 the defect can capture an electron from the conduction-band bottom, which frees 1.25 eV. The atoms then move, by 4.6 amu^½ Å in mass-weighted distance, and give 0.63 eV to phonons, so the emission peaks at 0.62 eV. Of that relaxation, 0.19 eV is the correction for the cell's size, mostly for the ions' polarisation beyond it. The motion and its forces are only those within the cell. By the forces that set off that motion, the phonons' mean energy is 24 meV, and so the Huang–Rhys factor is 26. That makes the band 0.29 eV wide at half its height in the cold, and 0.44 eV at 300 K. The two states' parabolas cross 0.15 eV up, which is the classical barrier to capture without light. Any error in HSE06's gap passes into these energies.", "Where Au has a partly filled d or f shell, its levels are less sure, since its starting structures and spins come from semilocal functionals, and a hybrid too can misplace such a shell. No sure result came of the search for a distortion that traps a hole at a charge of −3, so a lower state at a charge of −2 may have been missed."], "on DD-RSH-CAM": ["Our DFT code then relaxed the perfect cell and four of the defect's structures in DD-RSH-CAM, on the same lattice but without dispersion forces. The perfect cell's atoms moved by up to 0.01 Å, which gained 0.02 eV, and the defect's structures were given the same moves beforehand. The valence-band top and the gap of 2.07 eV are DD-RSH-CAM's by our DFT code for the crystal's own cell, whose atoms were relaxed likewise, but on a k-mesh and with its symmetry kept. That hardly changed the gap. DD-RSH-CAM's share of exact exchange falls from 100% at short range to 13% at long range, which is the inverse of the crystal's electronic permittivity, and is half way between at 0.4 Å. Where a band edge is made of d levels whose shell isn't full, DD-RSH-CAM's gap can be far too wide: by 1 to 3 eV in the monoxides from MnO to NiO (Liu et al., 2020, J. Phys.: Condens. Matter 32, 015502). In our tests it is 0.7 eV too wide in TiO₂, whose shell is empty, and in LiCoO₂, whose cobalt has no moment, it is 6.5 eV where HSE06 gives 4.2.", "At each structure's end our DFT code searched for a lower electronic state, with the net spin free. The atoms were held in that search, so it can miss a state that is lower only once they have moved. For the states that count it found none more than 0.03 eV lower.", "With r²SCAN+rVV10, VASP also relaxed the states that are stable or nearly so in a larger supercell, of 108 atoms whose images lie 13.9 Å apart, and corrected them likewise. That changed their energies by −0.01 eV at +1, +0.07 eV at 0, +0.02 eV at −1 and −0.51 eV at −3. In that cell they and the perfect crystal were last relaxed with four k-points in place of one, which by itself changed their energies by up to 0.02 eV. DD-RSH-CAM wasn't run in that cell, and its energies at those charges are given the same changes. Any other charge takes the change of the nearest one that was repeated.", "As the Fermi level rises through the gap, the defect's charge seems to go from +1 to 0, then −1, then −3. (+1/0) isn't settled, and came out 0.60 eV above the valence-band top and 1.47 eV below the conduction-band bottom. (0/−1) isn't settled, and came out 0.68 eV above the valence-band top and 1.38 eV below the conduction-band bottom. (−1/−3) isn't settled: at a charge of −2, no sure result came of the search for a distortion that traps its hole. Whatever that state's energy, the charges −1 and −3 cross 1.68 eV above the valence-band top and 0.39 eV below the conduction-band bottom. The charge of −1 may not be stable at all, since the state at a charge of −2 may lie lower.", "Counting from the valence-band top, the study from r²SCAN+rVV10's energies, in HSE06's gap of 1.9 eV, has (+1/0) at 0.60 eV; (0/−1) at 0.71 eV; (−1/−3) unsettled at 1.49 eV. That puts (+1/0) 1.26 eV and (0/−1) 1.15 eV below HSE06's conduction-band bottom.", "At a charge of −1, it has 4 S at 2.41 Å, where Hf had 6 S at 2.55 Å (of which 2 S are now 3.00 Å away). At a charge of 0, with one unpaired electron and 75% of the atoms' spin on two S and one Au, it has 6 S at 2.42 to 2.72 Å, where Hf had 6 S at 2.55 Å. At a charge of +1, it has 6 S at 2.44 Å, where Hf had 6 S at 2.55 Å. At a charge of −3, it has 3 S at 2.32 to 2.84 Å, where Hf had 6 S at 2.55 Å (of which 3 S are now 3.15 to 3.81 Å away), and lies 1.4 Å off the site.", "The defect's own relaxation in DD-RSH-CAM gained 0.02 eV at +1, 0.02 eV at 0, 0.01 eV at −1 and 0.02 eV at −3.", "The following capture's numbers are only for information, and aren't settled, since its level isn't. At a charge of 0 the defect can capture an electron from the conduction-band bottom, which frees 1.38 eV. The atoms then move, by 4.6 amu^½ Å in mass-weighted distance, and give 0.61 eV to phonons, so the emission peaks at 0.77 eV. Of that relaxation, 0.19 eV is the correction for the cell's size, mostly for the ions' polarisation beyond it. The motion and its forces are only those within the cell. By the forces that set off that motion, the phonons' mean energy is 24 meV, and so the Huang–Rhys factor is 25. That makes the band 0.29 eV wide at half its height in the cold, and 0.43 eV at 300 K. The two states' parabolas cross 0.25 eV up, which is the classical barrier to capture without light. Any error in DD-RSH-CAM's gap passes into these energies.", "Where Au has a partly filled d or f shell, its levels are less sure, since its starting structures and spins come from semilocal functionals, and a hybrid too can misplace such a shell. No sure result came of the search for a distortion that traps a hole at a charge of −3, so a lower state at a charge of −2 may have been missed."]}, "run_times": ["HSE06 single point, with a search for lower states, in our DFT code, 2 runs (54 atoms): 209 to 465 s each on 8 vCPUs (Intel Xeon).", "HSE06 relaxation, with a search for lower states, in our DFT code, 5 runs (54 atoms): 226 to 1,395 s each on 8 vCPUs (AMD EPYC, Intel Xeon).", "HSE06 band edges of the host in our DFT code, 2 runs (3 atoms): 10 to 19 s each on 16 vCPUs (AMD EPYC, Intel Xeon).", "HSE06 relaxation of the host's own cell in our DFT code (3 atoms): 13 s on 8 vCPUs (Intel Xeon).", "DD-RSH-CAM single point, with a search for lower states, in our DFT code, 2 runs (54 atoms): 284 to 1,431 s each on 8 vCPUs (Intel Xeon).", "DD-RSH-CAM relaxation, with a search for lower states, in our DFT code, 5 runs (54 atoms): 456 to 1,570 s each on 8 vCPUs (AMD EPYC, Intel Xeon).", "DD-RSH-CAM band edges of the host in our DFT code, 2 runs (3 atoms): 7 to 24 s each on 16 vCPUs (AMD EPYC, Intel Xeon).", "DD-RSH-CAM relaxation of the host's own cell in our DFT code (3 atoms): 11 s on 8 vCPUs (AMD EPYC).", "HSE06 single point of a reference in our DFT code, 2 runs (1 to 2 atoms): 9 to 46 s each on 8 vCPUs (AMD EPYC, Intel Xeon).", "r²SCAN+rVV10 single point, with a search for lower states, in our DFT code, 5 runs (54 atoms): 83 to 185 s each on 8 vCPUs (AMD EPYC, Intel Xeon).", "r²SCAN+rVV10 single point of a reference in our DFT code, 2 runs (1 to 2 atoms): 5 to 15 s each on 8 vCPUs (AMD EPYC, Intel Xeon).", "G₀W₀ of the host in our DFT code (3 atoms): 34 s on 16 vCPUs (Intel Xeon).", "G₀W₀ of a doped supercell in our DFT code, 2 runs (54 atoms): 79 to 82 s each on 16 vCPUs (AMD EPYC)."]}